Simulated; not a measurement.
{"formula": "CaTiSiO5", "space_group": "C2/c", "property": "the elastic constants, and the bulk, shear and Young's moduli", "method": {"name": "small strains, starting from the crystal as relaxed in rev-vdW-DF2", "program": "VASP 6.6.1", "run_in": "rev-vdW-DF2", "as_run": ["VASP strained the relaxed crystal, in rev-vdW-DF2."], "by_quantity": ["bulk modulus: rev-vdW-DF2, Hill's mean"], "in_general": "The cell is strained slightly along each independent direction, its atoms are relaxed, and the elastic constants are read from the stresses, in the ground state's own method and magnetic order. The moduli are Hill's means for a dense polycrystal at 0 K. They say how a perfect crystal gives at first, and nothing of when it yields or breaks. Our DFT code, VASP or ABINIT gives the forces and stresses, and our own scripts fit the constants to them. Outside our DFT code they also relax the atoms, and they correct VASP's stress for its cutoff."}, "notes": ["VASP strained the relaxed crystal, in rev-vdW-DF2."], "structure": {"cell": {"a": 6.578, "b": 8.728, "c": 7.049, "beta": 113.75}, "sites": [["Ca", "4e", 0, 0.3297, 0.25], ["Ti", "4a", 0, 0, 0], ["Si", "4e", 0, 0.681, 0.25], ["O", "4e", 0, 0.0707, 0.25], ["O", "8f", 0.1031, 0.2124, 0.6168], ["O", "8f", 0.185, 0.4358, 0.9126]], "relaxed_in": "rev-vdW-DF2", "starting_structure": "a calculated one from the Materials Project"}, "values": {"bulk_modulus_in_GPa": 128, "shear_modulus_in_GPa": 69, "Young's_modulus_in_GPa": 175}, "notes_on_the_results": {"notes": ["Elastic constants in GPa (atoms relaxed under strains of about 1%, x along a and y in the plane of a and b): C₁₁ = 199, C₁₂ = 75.9, C₁₃ = 61.0, C₂₂ = 308, C₂₃ = 85.1, C₃₃ = 241, C₄₄ = 49.7, C₅₅ = 100, C₆₆ = 63.6, C₁₅ = 45.4, C₂₅ = 7.8, C₃₅ = −16.7, C₄₆ = 26.8.", "A polycrystal, by Hill's mean: bulk modulus 128 GPa, shear modulus 68.7 GPa, Young's modulus 175 GPa, Poisson's ratio 0.27."]}, "run_times": {"this_calculation": ["The learned potential PET-OMat, finite-difference Hessian to precondition DFT's relaxation, 9 runs (16 atoms): 9 to 12 s each on 4 vCPUs (AMD EPYC), summing to 1.7 min.", "VASP, rev-vdW-DF2 relaxation in a fixed cell for the elastic constants, 9 runs (16 atoms, 96 k-points): from 2.0 min (2 steps) to 4.7 min (3 steps) on 32 vCPUs, summing to 29 min.", "Together these used 16 vCPU-hours."]}}